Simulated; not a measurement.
{"formula": "Er3NiAl3Ge2", "space_group": "P-62m", "property": "orbital make-up of the electronic states", "method": {"name": "r²SCAN, with Löwdin's projections of the states", "program": "our DFT code", "known_error": "In our tests on 61 crystals, our DFT code and VASP agreed within 0.05 eV on a centre and 1 point on a share nine times in ten, but another choice of orbitals often changes a share by 10 to 60% of itself, and typically moves a centre by 0.1 eV, or by 0.3 for an early metal's d and 0.7 for a metal's p."}, "notes": ["Our DFT code projects the states on free atoms' orbitals, made orthogonal by Löwdin's method, and our own script averages over energy, so counts and shares are approximate.", "A shell's centre is the mean energy of the middle 80% of its filled states, over all its element's atoms, and its marks are the means around their 10% and 90% points. Its count includes its share of the bonds, so a formally empty shell has one too.", "Energies are from the Fermi level, and states are counted down to −12 eV, or −17 for Er 5d, Al 3p, Ge 4s and Ge 4p. A shell may have gaps between its marks, so its centre is a mean and needn't be a level. Weight in a distant band can pull a mark far out, and the centre too.", "Densities of states are of both spins, and are converged to about 5%, except beside narrow peaks and in dips. Those at the Fermi level are averaged over about 0.1 eV, so beside a steep edge they take in its tail.", "The rest of the states lies in shells that aren't named, such as most elements' outer s, or in no orbital, as between the atoms. Most metals' empty p shells aren't projected on, so their neighbours' counts and shares take in part of that weight.", "The d shell of Er is wide enough to take in part of the neighbours' states, so its weight in the filled states and at the Fermi level can be too high.", "The remaining notes are on the crystal's structure and ground state.", "Er is calculated as trivalent, with its 4f electrons held in the core, so their moment and levels are left out. Its PAW file is pslibrary's, regenerated with an added f projector that was set by agreement with VASP."], "values": {"filled_shells": {"Er 5d": {"electrons_per_atom": 2.3, "centre_eV": -2.81, "lower_mark_eV": -7.4, "upper_mark_eV": -0.5}, "Ni 3d": {"electrons_per_atom": 8.8, "centre_eV": -2.45, "lower_mark_eV": -3.3, "upper_mark_eV": -1.5}, "Al 3p": {"electrons_per_atom": 2.2, "centre_eV": -3.64, "lower_mark_eV": -8.4, "upper_mark_eV": -1.1}, "Ge 4s": {"electrons_per_atom": 1.2, "centre_eV": -9.26, "lower_mark_eV": -10.5, "upper_mark_eV": -5.0}, "Ge 4p": {"electrons_per_atom": 3.0, "centre_eV": -3.17, "lower_mark_eV": -5.9, "upper_mark_eV": -1.5}}, "states_at_the_fermi_level_per_eV_per_atom": 0.42, "mean_states_per_eV_per_atom_in_ranges_from_the_fermi_level": {"−1.5 to 0 eV": 0.33, "−0.3 to 0 eV": 0.43, "0 to 0.3 eV": 0.48, "0 to 1.5 eV": 0.41}, "shares_at_the_fermi_level_percent": {"Er 5d": 43, "Al 3p": 19, "Ni 3d": 18, "Ge 4p": 9, "Ge 4s": 2, "the rest": 9}, "states_at_the_fermi_level_per_eV_per_atom_of_its_element": {"Er 5d": 0.53, "Ni 3d": 0.67, "Al 3p": 0.24, "Ge 4s": 0.032, "Ge 4p": 0.18}}, "structure": {"cell": {"a": 6.851, "c": 4.128}, "sites": [["Er", "3f", 0.4034, 0, 0], ["Ni", "1a", 0, 0, 0], ["Al", "3g", 0.7718, 0, 0.5], ["Ge", "2d", "1/3", "2/3", 0.5]], "relaxed_in": "r²SCAN", "starting_structure": "a measured one from the Crystallography Open Database"}, "ground_state": {"method": "r²SCAN", "program": "our DFT code", "energy_above_hull_meV_per_atom": 0, "magnetic_order_without_4f_moments": "none"}, "notes_on_the_results": {"notes": ["Within 1.5 eV of the Fermi level the density of states, per eV and atom and averaged over about 0.1 eV, is highest (0.79) at the upper end of that range. Within 1.5 eV of the Fermi level it is lowest (0.15) at −0.80 eV."]}, "run_times": {"this_property": ["Our DFT code, r²SCAN single point with density of states (9 atoms, 324 k-points, 1,936-point k-mesh for the density of states): 61 s on 4 vCPUs (AMD EPYC)."]}}